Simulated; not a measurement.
{"formula": "BiCu2InSe4", "space_group": "I-42m", "property": "lattice thermal conductivity", "of": {"temperature_K": 600}, "method": {"name": "the phonons' Boltzmann equation by relaxation times, with three-phonon and isotope scattering, and wave-like tunnelling between branches, on forces from r²SCAN+rVV10", "program": "The DFT code and phono3py 4.13, with our own scripts for the force constants", "known_error": "In our tests near 300 K, some in PBEsol, crystals that were too anharmonic for this method or had imaginary modes came out at 0.3 to 4 times the measured value."}, "notes": ["The crystal is taken as perfectly ordered, and any mixing of its elements on one kind of site, as in a solid solution, would usually lower the conductivity, and greatly if their masses differ widely.", "Wavevectors q are in the reciprocal axes of the conventional cell.", "The vibrations are calculated without spin–orbit coupling, which can shift them with such heavy atoms.", "The remaining notes are on the crystal's structure and ground state.", "r²SCAN+rVV10 puts Cu's and Ag's filled d levels too high, so such a compound's gap is typically 0.6 to 1.1 eV too narrow, and can close.", "With spin–orbit coupling a gap in r²SCAN+rVV10 is usually too narrow, so it needn't be nearer the real one than the gap without."], "caution": "Some of these results are doubtful; see the notes after them.", "values": {"conductivity_W_per_m_K": null}, "structure": {"cell": {"a": 5.967, "c": 11.597}, "sites": [["Bi", "2a", 0, 0, 0], ["Cu", "4d", 0, 0.5, 0.25], ["In", "2b", 0, 0, 0.5], ["Se", "8i", 0.233, 0.233, 0.3522]], "relaxed_in": "r²SCAN+rVV10", "starting_structure": "a calculated one from the Alexandria database"}, "ground_state": {"method": "r²SCAN+rVV10", "program": "dft", "energy_above_hull_meV_per_atom": 90, "magnetic_order": "none"}, "notes_on_the_results": {"notes": ["The conductivity isn't settled, since the fitted force constants give imaginary phonons, among them one of 8i cm⁻¹ at q = (1/6, 0, 0) (in the Brillouin zone of I-42m), with 42% of its kinetic energy on Se, 26% on Bi, 19% on In and 13% on Cu, which may be the fit's error or a real instability.", "With the imaginary modes simply left out, phono3py gives 0.42 W/(m K) at 600 K, as a mean over directions, with principal values from 0.32 to 0.47. That is by relaxation times and tunnelling, and without four-phonon scattering. It may be far off, and counts as no value. In our test in DFT, five real crystals with modes of up to 110i cm⁻¹ came out at 0.3 to 1.9 times their measured conductivities.", "A separate calculation of its harmonic spectrum, by frozen waves, found no imaginary mode at its own wavevectors."]}, "run_times": {"this_property": ["Drawing of randomly displaced supercells: 2 s on 4 vCPUs (AMD EPYC).", "r²SCAN+rVV10 single point, 116 runs: from 7 s (32 atoms, 2×2×2 k-mesh) to 47 s (40 atoms, 12 k-points) on 16 vCPUs, summing to 26 min.", "r²SCAN+rVV10 single point, 28 runs (24 atoms): from 17 s (9 k-points) to 29 s (12 k-points) on 4 vCPUs (AMD EPYC), summing to 11 min.", "r²SCAN DFPT permittivity and Born charges with their ground state (8 atoms, 147 k-points, further k-points of its own for the field's response): 28 s on 16 vCPUs (AMD EPYC).", "phono3py, harmonic phonons, after a fit of force constants to given forces (8 atoms, 1,210 q-points): 23 s on 16 vCPUs (AMD EPYC).", "phono3py, phonon Boltzmann transport by relaxation times with three-phonon scattering, after a fit of force constants to given forces (8 atoms, 1,210 q-points): 64 s on 16 vCPUs (AMD EPYC).", "Together these used 8.3 vCPU-hours."]}}